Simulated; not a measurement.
{"formula": "Rb2Ce2Se5", "space_group": "Cmce", "property": "orbital make-up of the electronic states", "method": {"name": "r²SCAN+rVV10, with Löwdin's projections of the states", "program": "our DFT code", "known_error": "In our tests on 61 crystals, our DFT code and VASP agreed within 0.05 eV on a centre and 1 point on a share nine times in ten, but another choice of orbitals often changes a share by 10 to 60% of itself, and typically moves a centre by 0.1 eV, or by 0.3 for an early metal's d and 0.7 for a metal's p."}, "notes": ["Our DFT code projects the states on free atoms' orbitals, made orthogonal by Löwdin's method, and our own script averages over energy, so counts and shares are approximate.", "A shell's centre is the mean energy of the middle 80% of its filled states, over all its element's atoms, and its marks are the means around their 10% and 90% points. Its count includes its share of the bonds, so a formally empty shell has one too.", "Energies are from the valence-band top, and states are counted down to −12 eV, or −17 for Rb 4p, Ce 5d and Se 4p. A shell may have gaps between its marks, so its centre is a mean and needn't be a level. Weight in a distant band can pull a mark far out, and the centre too.", "The shares of the highest filled and the lowest empty state are means over any states that are degenerate with them. Those within 0.3 eV can differ, since a flatter band nearby can outweigh that state.", "The rest of the states lies in shells that aren't named, such as most elements' outer s, or in no orbital, as between the atoms. Most metals' empty p shells aren't projected on, so their neighbours' counts and shares take in part of that weight.", "The d shell of Ce is wide enough to take in part of the neighbours' states, so its weight in the filled states can be too high.", "These states are calculated without spin–orbit coupling, which would split Ce 4f, Rb 4p and Se 4p.", "The remaining notes are on the crystal's structure and ground state.", "r²SCAN leaves the 4f electron of trivalent Ce at the Fermi level, which can make an insulator a metal. A partly filled 4f shell has several states in r²SCAN, and a calculation can end in one that is up to 0.1 eV per atom above the lowest."], "caution": "The crystal's structure or ground state is in some doubt; see the notes after the results.", "structure": {"cell": {"a": 16.492, "b": 8.027, "c": 8.033}, "sites": [["Rb", "8d", 0.2062, 0, 0], ["Ce", "8f", 0, 0.1636, 0.3364], ["Se", "4a", 0, 0, 0], ["Se", "16g", 0.1107, 0.1444, 0.6443]], "relaxed_in": "r²SCAN+rVV10", "starting_structure": "a calculated one from the Alexandria database"}, "values": {"filled_shells": {"Rb 4p": {"electrons_per_atom": 6.0, "centre_eV": -10.7, "lower_mark_eV": -11.1, "upper_mark_eV": -10.5}, "Ce 5d": {"electrons_per_atom": 2.1, "centre_eV": null, "lower_mark_eV": null, "upper_mark_eV": -1.0}, "Ce 4f": {"electrons_per_atom": 1.1, "centre_eV": -0.92, "lower_mark_eV": -2.2, "upper_mark_eV": -0.2}, "Se 4p": {"electrons_per_atom": 4.6, "centre_eV": -1.86, "lower_mark_eV": -3.3, "upper_mark_eV": -0.5}}, "shares_within_0.3_eV_of_the_valence_band_top_percent": {"Se 4p": 75, "Ce 4f": 21, "Ce 5d": 2, "the rest": 3}, "shares_within_0.3_eV_of_the_conduction_band_bottom_percent": {"Ce 4f": 97, "Se 4p": 1, "Ce 5d": 1}, "shares_of_the_highest_filled_state_percent": {"Se 4p": 65, "Ce 4f": 32, "the rest": 2}, "shares_of_the_lowest_empty_state_percent": {"Ce 4f": 92, "Ce 5d": 7, "the rest": 1}}, "ground_state": {"method": "r²SCAN+rVV10", "program": "our DFT code", "energy_above_hull_meV_per_atom": 50, "magnetic_order": "none"}, "notes_on_the_results": {"notes": ["Part of Ce 5d lies far down, among the s bands, which pull its lower mark down to −11.6 eV, and can pull its centre too, which comes out at −3.30 eV, so neither is given as a value.", "The highest energy at which Rb 4p holds most of the states is −10.42 eV, and the next band begins 6.55 eV above that.", "The remaining notes are on the crystal's structure and ground state.", "At its size, the gap in r²SCAN+rVV10 is typically 20 to 40% too narrow, by our tests, and can be under half the real one.", "Its Ce comes out tetravalent, with no moment, which is doubtful in a compound without N, O, F or Cl: in our tests Ce was trivalent in all 30 such compounds that had a gap and a measured structure, though most of their formulas ask for that. So the real crystal, if it exists, may have moments on Ce, and then a narrower gap or none, whatever the method's usual error."]}, "run_times": {"this_property": ["Our DFT code, r²SCAN+rVV10 single point with density of states (18 atoms, 4×4×4 k-mesh, 448-point k-mesh for the density of states): 1.8 min on 16 vCPUs (Intel Xeon)."]}}